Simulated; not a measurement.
{"formula": "Ag3Ti3S8", "space_group": "R-3m", "property": "Bader charges", "method": {"name": "r²SCAN, with Bader's analysis of the density", "program": "our DFT code", "known_error": "In our tests on over 100 crystals, our DFT code's and VASP's mean charges of an element differed by 0.01 e in the median, and by about 0.3 e at most, in perchlorates, where our DFT code's match a calculation with all the electrons."}, "notes": ["Sites are numbered by element in the order of the structure's list, and are given only where an element's atoms differ by 0.05 e or more.", "A Bader charge is not an oxidation state: in a salt it's usually smaller, and in an alloy it also counts how the atoms share the space.", "Our own script averages the atoms' charges, and gives any maximum of the density on a bond between two like atoms of a non-metal or metalloid to those atoms.", "Electrons between the atoms, as in an electride, count as an atom's unless the density has a maximum there."], "values": {"mean_charges_e": {"Ag": 0.54, "Ti": 1.87, "S": -0.9}, "charges_of_unlike_sites_e": {"Ag1": 0.6, "Ag2": 0.51, "S1": -1.0, "S2": -0.87}, "mean_basin_volumes_Å3": {"Ag": 19.9, "Ti": 9.0, "S": 24.3}}, "structure": {"cell": {"a": 7.186, "c": 18.863}, "sites": [["Ag", "3a", 0, 0, 0], ["Ag", "6c", 0, 0, 0.371], ["Ti", "9d", 0.5, 0, 0.5], ["S", "6c", 0, 0, 0.2394], ["S", "18h", 0.1544, 0.8456, 0.0948]], "relaxed_in": "r²SCAN", "starting_structure": "a calculated one from the Alexandria database"}, "ground_state": {"method": "r²SCAN", "program": "our DFT code", "energy_above_hull_meV_per_atom": 35, "magnetic_order": "none"}, "run_times": {"this_property": ["Our DFT code, r²SCAN single point with Bader charges (14 atoms, 7×7×7 k-mesh): 31 s on 4 vCPUs (AMD EPYC)."]}}